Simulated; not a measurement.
{"formula": "PdPtZn", "space_group": "Cm", "property": "optical response and colour of a metal", "method": {"name": "r²SCAN", "program": "dft", "known_error": "In our tests on 21 metals, its reflectance near 633 nm missed the measured one by 4 percentage points in the median, but by 19 to 28 in copper, TiN and AuAl₂, and in an earlier test by 38 in VN."}, "notes": ["The spectrum is that of independent particles, without local fields or spin–orbit coupling. The free electrons' damping isn't calculated, but taken as 0.1 eV. The transitions between bands are smeared by 0.1 eV, and their lifetimes, which would smooth peaks and dips, are left out.", "A reflectance is a flat surface's at normal incidence, and the colour is that of its mirror reflection in daylight. They and ε are means over polarisations. The film is free-standing and has that mean ε, and the sunlight is AM1.5G. The sphere is far smaller than the wavelength, and a value for a range is a mean over photon energy.", "The lowest plasmon is taken as the first energy at which ε₁ rises through zero with an ε₂ under 2, or under 5 if that zero is sharp."], "caution": "The crystal's structure or ground state is in some doubt; see the notes after the results.", "structure": {"cell": {"a": 13.374, "b": 2.812, "c": 4.606, "beta": 90.15}, "sites": [["Pd", "2a", 0, 0, 0], ["Pd", "2a", 0.1765, 0, 0.6631], ["Pt", "2a", 0.3201, 0, 0.1564], ["Pt", "2a", 0.4993, 0, 0.4998], ["Zn", "2a", 0.6581, 0, 0.1571], ["Zn", "2a", 0.8399, 0, 0.654]], "relaxed_in": "r²SCAN", "starting_structure": "a calculated one from the Alexandria database"}, "values": {"unscreened_plasma_energy_of_free_electrons_eV": 5.8, "least_unscreened_plasma_energy_over_polarisations_eV": 4.66, "polarisation_of_plasmon_and_onset": "in the direction in which the crystal conducts best", "lowest_plasmon_eV": null, "interband_onset_eV": null, "reflectance_percent": {"450 nm": 57, "550 nm": 62, "633 nm": 63, "650 nm": 64}, "permittivity_at_633_nm": {"ε1": -8.7, "ε2": 19}, "interband_ε2": {"0.5 eV": 87, "0.75 eV": 45, "1 eV": 33, "1.25 eV": 30, "1.5 eV": 22, "2 eV": 18, "3 eV": 9.9, "5 eV": 5.9}, "plasmonic_quality_−ε1/ε2_at_633_nm": 0.47, "colour_CIELAB": {"L*": 83, "a*": -1, "b*": 4, "C*": 4}, "sunlight_absorbed_by_an_opaque_piece_percent": 32, "daylight_through_a_10_nm_film_percent": 25, "width_of_hyperbolic_range_eV": 0.0, "absorption_of_a_small_sphere_in_water_um2_per_um3": {"400 to 700 nm": 19, "700 to 1350 nm": 4.3}, "mean_interband_ε2_from_800_to_2500_nm": 38}, "ground_state": {"method": "r²SCAN", "program": "dft", "energy_above_hull_meV_per_atom": 16, "magnetic_order": "none"}, "notes_on_the_results": {"notes": ["The free electrons' plasma energy is 5.80 eV (6.9 along b, 5.6 at 5° from c and 4.7 nearly perpendicular to the bc plane). The plasmon is given for light polarised in the direction in which the crystal conducts best. That polarisation's ε₁ first rises through zero at 4.77 eV, but with an ε₂ of 5.4 that is too damped to count as a plasmon. That polarisation has no plasmon up to 24 eV.", "For light polarised in the direction in which the crystal conducts best, the ε₂ of the transitions between bands is already over 1 at 0.3 eV, the lowest energy that is looked at, so no onset is given.", "The absorption of a small sphere of it in water has no strong, clear peak between 0.5 and 5 eV, but rises to 70 μm² per μm³ by 5 eV. The sphere's plasmon needs ε₁ near −3.5 and a small ε₂.", "From 4.78 eV to 6.50 eV, ε₁ is negative for one polarisation and positive for another, and that is the widest of several such stretches. But to count as hyperbolic it has to be larger in size than ε₂ in both, and no such range is 0.05 eV wide. Within that stretch it comes nearest at 5.20 eV, where ε is −0.84 + 5.9i at 34° from c and 0.76 + 5.3i along b.", "The remaining notes are on the crystal's structure and ground state.", "Another structure of this formula, one from OQMD in space group Pm, lies 9 meV per atom below the crystal."]}, "run_times": {"this_property": ["r²SCAN single point with independent-particle optics (6 atoms, 750 k-points, 98 bands, k·p interpolation between the k-points): 3.2 min on 4 vCPUs (Intel Xeon)."]}}